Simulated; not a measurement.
{"material": "amorphous Ge₀.₉Hf₀.₁O₁.₂₂N₀.₅₂ on 4H-SiC", "family": "amorphous insulators on GaN and silicon carbide", "design": {"channel": "4H-SiC", "host": "Ge", "guest": "Hf", "share": 0.1, "nitrogen": 0.3}, "what": "one periodic stack of amorphous Ge₀.₉Hf₀.₁O₁.₂₂N₀.₅₂ and 4H-SiC(0001), with two interfaces", "formula": "Hf4C120Ge36H24N24O56Si120", "method": "Quenched from the melt with the learned potential PET-MAD, and partly relaxed in r²SCAN with the channel's inner planes held. The barriers use this stack's line-up, HSE06 edges for the channel, and dielectric-dependent PBE0 edges for the vibrating glass. The channel is two mirrored halves, whose backs are capped with hydrogen and face each other across a gap.", "check_against_measurements": {"summary": "Barriers for holes were compared with 18 photoemission values from three groups, mostly of simple oxides on GaN. A change of insulator within one group's values was 0.63 eV off, against 1.03 eV for predicting no change, but among the metal oxides alone it was hardly better than predicting no change. Barriers for electrons failed the same check (1.6 eV off, no better than no change), and oxynitrides, the interface's own dipole and the other properties are unchecked.", "properties": {"barrier for holes": {"bar": "missed, with an error in a change of 0.63 eV, where 0.5 was allowed and predicting no change gives 1.03", "least_change_taken_as_resolved": "0.65 eV"}}, "failed": {"barrier for electrons": "an error in a change of 1.63 eV, against a bar of 0.50 and 1.60 for predicting no change"}}, "caveats": ["By our own rule, a cell is partly crystallised if its cations' strongest Bragg peak is over half a perfect crystal's. Glassy ones have 0.15 to 0.4 of it, and some lie between.", "The hybrid's gaps of these glasses can miss those of real films by about 2 eV either way. Silica's is 9.9 eV against a measured 8.9 (Afanas'ev and Stesmans, 2000), and MgO's barriers on GaN are 2.3 eV for holes and 0.1 for electrons, against a measured 1.2 and 2.8 (Supardan and colleagues, 2019)."], "caution": "Some of these results are doubtful; see the notes after them.", "quench_ps": 13.8, "partly_crystallised": false, "strongest_bragg_peak_of_the_cations": 0.223, "barriers_ev": {"electrons": 0.011, "holes": 1.496}, "r2scan_gap_at_one_k_point_ev": 2.323, "largest_force_left_ev_angstrom": 0.108, "structure_from_learned_potential": {"lattice_angstrom": [[9.228, 5.328, 0.0], [-9.228, 5.328, 0.0], [0.0, 0.0, 45.394]], "sites_fractional": [["Si", 0.9979, 0.5018, 0.605], ["Si", 0.1723, 0.8406, 0.6033], ["Si", 0.997, 0.9997, 0.601], ["Si", 0.1616, 0.336, 0.6032], ["Si", 0.3312, 0.6643, 0.6067], ["Si", 0.3299, 0.1712, 0.6016], ["Si", 0.5031, 0.5004, 0.6038], ["Si", 0.6619, 0.832, 0.6032], ["Si", 0.4958, 0.0083, 0.6052], ["Si", 0.6726, 0.3359, 0.6042], ["Si", 0.8373, 0.6716, 0.6038], ["Si", 0.8299, 0.1622, 0.6025], ["C", 0.1675, 0.6678, 0.5914], ["C", 0.3335, 0.0057, 0.5889], ["C", 0.1626, 0.1693, 0.5891], ["C", 0.3336, 0.5004, 0.5903], ["C", 0.495, 0.8358, 0.5918], ["C", 0.5025, 0.3344, 0.5904], ["C", 0.6678, 0.6678, 0.5899], ["C", 0.8301, 0.9971, 0.5888], ["C", 0.666, 0.1672, 0.5897], ["C", 0.8342, 0.5041, 0.5902], ["C", 0.0021, 0.8354, 0.5892], ["C", 0.9956, 0.3342, 0.5898], ["Si", 0.1672, 0.6665, 0.5491], ["Si", 0.3338, 0.0008, 0.5479], ["Si", 0.1659, 0.1673, 0.5477], ["Si", 0.3334, 0.5005, 0.5487], ["Si", 0.4983, 0.8335, 0.5492], ["Si", 0.5009, 0.3337, 0.5484], ["Si", 0.6668, 0.6666, 0.5483], ["Si", 0.8323, 0.9992, 0.5476], ["Si", 0.6663, 0.1665, 0.5483], ["Si", 0.8336, 0.5007, 0.5485], ["Si", 0.0002, 0.8333, 0.5479], ["Si", 0.9991, 0.334, 0.5483], ["C", 0.1667, 0.5, 0.5345], ["C", 0.3333, 0.8333, 0.5345], ["C", 0.1667, 1.0, 0.5345], ["C", 0.3333, 0.3333, 0.5345], ["C", 0.5, 0.6667, 0.5345], ["C", 0.5, 0.1667, 0.5345], ["C", 0.6667, 0.5, 0.5345], ["C", 0.8333, 0.8333, 0.5345], ["C", 0.6667, 1.0, 0.5345], ["C", 0.8333, 0.3333, 0.5345], ["C", 0.0, 0.6667, 0.5345], ["C", 0.0, 0.1667, 0.5345], ["Si", 0.1667, 0.5, 0.4928], ["Si", 0.3333, 0.8333, 0.4928], ["Si", 0.1667, 1.0, 0.4928], ["Si", 0.3333, 0.3333, 0.4928], ["Si", 0.5, 0.6667, 0.4928], ["Si", 0.5, 0.1667, 0.4928], ["Si", 0.6667, 0.5, 0.4928], ["Si", 0.8333, 0.8333, 0.4928], ["Si", 0.6667, 1.0, 0.4928], ["Si", 0.8333, 0.3333, 0.4928], ["Si", 0.0, 0.6667, 0.4928], ["Si", 0.0, 0.1667, 0.4928], ["C", 0.1667, 0.6667, 0.4789], ["C", 0.3333, 0.0, 0.4789], ["C", 0.1667, 0.1667, 0.4789], ["C", 0.3333, 0.5, 0.4789], ["C", 0.5, 0.8333, 0.4789], ["C", 0.5, 0.3333, 0.4789], ["C", 0.6667, 0.6667, 0.4789], ["C", 0.8333, 0.0, 0.4789], ["C", 0.6667, 0.1667, 0.4789], ["C", 0.8333, 0.5, 0.4789], ["C", 0.0, 0.8333, 0.4789], ["C", 0.0, 0.3333, 0.4789], ["Si", 0.1667, 0.6667, 0.4373], ["Si", 0.3333, 0.0, 0.4373], ["Si", 0.1667, 0.1667, 0.4373], ["Si", 0.3333, 0.5, 0.4373], ["Si", 0.5, 0.8333, 0.4373], ["Si", 0.5, 0.3333, 0.4373], ["Si", 0.6667, 0.6667, 0.4373], ["Si", 0.8333, 0.0, 0.4373], ["Si", 0.6667, 0.1667, 0.4373], ["Si", 0.8333, 0.5, 0.4373], ["Si", 0.0, 0.8333, 0.4373], ["Si", 0.0, 0.3333, 0.4373], ["C", 1.0, 0.5, 0.4235], ["C", 0.1667, 0.8333, 0.4235], ["C", 0.0, 0.0, 0.4235], ["C", 0.1667, 0.3333, 0.4235], ["C", 0.3333, 0.6667, 0.4235], ["C", 0.3333, 0.1667, 0.4235], ["C", 0.5, 0.5, 0.4235], ["C", 0.6667, 0.8333, 0.4235], ["C", 0.5, 1.0, 0.4235], ["C", 0.6667, 0.3333, 0.4235], ["C", 0.8333, 0.6667, 0.4235], ["C", 0.8333, 0.1667, 0.4235], ["Si", 1.0, 0.5, 0.3818], ["Si", 0.1667, 0.8333, 0.3818], ["Si", 0.0, 0.0, 0.3818], ["Si", 0.1667, 0.3333, 0.3818], ["Si", 0.3333, 0.6667, 0.3818], ["Si", 0.3333, 0.1667, 0.3818], ["Si", 0.5, 0.5, 0.3818], ["Si", 0.6667, 0.8333, 0.3818], ["Si", 0.5, 1.0, 0.3818], ["Si", 0.6667, 0.3333, 0.3818], ["Si", 0.8333, 0.6667, 0.3818], ["Si", 0.8333, 0.1667, 0.3818], ["C", 0.1667, 0.6667, 0.3679], ["C", 0.3333, 0.0, 0.3679], ["C", 0.1667, 0.1667, 0.3679], ["C", 0.3333, 0.5, 0.3679], ["C", 0.5, 0.8333, 0.3679], ["C", 0.5, 0.3333, 0.3679], ["C", 0.6667, 0.6667, 0.3679], ["C", 0.8333, 0.0, 0.3679], ["C", 0.6667, 0.1667, 0.3679], ["C", 0.8333, 0.5, 0.3679], ["C", 0.0, 0.8333, 0.3679], ["C", 0.0, 0.3333, 0.3679], ["H", 0.1667, 0.6667, 0.3444], ["H", 0.3333, 0.0, 0.3444], ["H", 0.1667, 0.1667, 0.3444], ["H", 0.3333, 0.5, 0.3444], ["H", 0.5, 0.8333, 0.3444], ["H", 0.5, 0.3333, 0.3444], ["H", 0.6667, 0.6667, 0.3444], ["H", 0.8333, 0.0, 0.3444], ["H", 0.6667, 0.1667, 0.3444], ["H", 0.8333, 0.5, 0.3444], ["H", 0.0, 0.8333, 0.3444], ["H", 0.0, 0.3333, 0.3444], ["Si", 0.0038, 0.505, 0.0005], ["Si", 0.1681, 0.8373, 0.9999], ["Si", 0.0016, 0.0104, 0.0014], ["Si", 0.1699, 0.3408, 0.0004], ["Si", 0.3394, 0.674, 0.002], ["Si", 0.3339, 0.1685, 0.9985], ["Si", 0.5019, 0.5027, 0.0002], ["Si", 0.6766, 0.8411, 0.9975], ["Si", 0.5054, 0.0063, 0.9988], ["Si", 0.6698, 0.3346, 0.0001], ["Si", 0.835, 0.671, 0.9999], ["Si", 0.8335, 0.1679, 0.9996], ["C", 0.1689, 0.6716, 0.0146], ["C", 0.3361, 0.0035, 0.0125], ["C", 0.1724, 0.1741, 0.014], ["C", 0.3368, 0.5048, 0.015], ["C", 0.5076, 0.8407, 0.0127], ["C", 0.5013, 0.3339, 0.0131], ["C", 0.6685, 0.6702, 0.0128], ["C", 0.8343, 0.0051, 0.0149], ["C", 0.6694, 0.1693, 0.0143], ["C", 0.8358, 0.5039, 0.0133], ["C", 0.0011, 0.8384, 0.0137], ["C", 0.0004, 0.3356, 0.0133], ["Si", 0.1667, 0.6675, 0.0557], ["Si", 0.334, 0.0009, 0.0549], ["Si", 0.1682, 0.1684, 0.0554], ["Si", 0.334, 0.5005, 0.0559], ["Si", 0.5022, 0.8352, 0.0549], ["Si", 0.4997, 0.3329, 0.0551], ["Si", 0.6669, 0.6676, 0.0549], ["Si", 0.8328, 0.0008, 0.0556], ["Si", 0.6671, 0.1666, 0.0555], ["Si", 0.8337, 0.5006, 0.0553], ["Si", 0.9999, 0.834, 0.0553], ["Si", 0.9998, 0.3332, 0.0553], ["C", 0.1667, 0.5, 0.0692], ["C", 0.3333, 0.8333, 0.0692], ["C", 0.1667, 1.0, 0.0692], ["C", 0.3333, 0.3333, 0.0692], ["C", 0.5, 0.6667, 0.0692], ["C", 0.5, 0.1667, 0.0692], ["C", 0.6667, 0.5, 0.0692], ["C", 0.8333, 0.8333, 0.0692], ["C", 0.6667, 1.0, 0.0692], ["C", 0.8333, 0.3333, 0.0692], ["C", 0.0, 0.6667, 0.0692], ["C", 0.0, 0.1667, 0.0692], ["Si", 0.1667, 0.5, 0.1109], ["Si", 0.3333, 0.8333, 0.1109], ["Si", 0.1667, 1.0, 0.1109], ["Si", 0.3333, 0.3333, 0.1109], ["Si", 0.5, 0.6667, 0.1109], ["Si", 0.5, 0.1667, 0.1109], ["Si", 0.6667, 0.5, 0.1109], ["Si", 0.8333, 0.8333, 0.1109], ["Si", 0.6667, 1.0, 0.1109], ["Si", 0.8333, 0.3333, 0.1109], ["Si", 0.0, 0.6667, 0.1109], ["Si", 0.0, 0.1667, 0.1109], ["C", 0.1667, 0.6667, 0.1248], ["C", 0.3333, 0.0, 0.1248], ["C", 0.1667, 0.1667, 0.1248], ["C", 0.3333, 0.5, 0.1248], ["C", 0.5, 0.8333, 0.1248], ["C", 0.5, 0.3333, 0.1248], ["C", 0.6667, 0.6667, 0.1248], ["C", 0.8333, 0.0, 0.1248], ["C", 0.6667, 0.1667, 0.1248], ["C", 0.8333, 0.5, 0.1248], ["C", 0.0, 0.8333, 0.1248], ["C", 0.0, 0.3333, 0.1248], ["Si", 0.1667, 0.6667, 0.1664], ["Si", 0.3333, 0.0, 0.1664], ["Si", 0.1667, 0.1667, 0.1664], ["Si", 0.3333, 0.5, 0.1664], ["Si", 0.5, 0.8333, 0.1664], ["Si", 0.5, 0.3333, 0.1664], ["Si", 0.6667, 0.6667, 0.1664], ["Si", 0.8333, 0.0, 0.1664], ["Si", 0.6667, 0.1667, 0.1664], ["Si", 0.8333, 0.5, 0.1664], ["Si", 0.0, 0.8333, 0.1664], ["Si", 0.0, 0.3333, 0.1664], ["C", 1.0, 0.5, 0.1801], ["C", 0.1667, 0.8333, 0.1801], ["C", 0.0, 0.0, 0.1801], ["C", 0.1667, 0.3333, 0.1801], ["C", 0.3333, 0.6667, 0.1801], ["C", 0.3333, 0.1667, 0.1801], ["C", 0.5, 0.5, 0.1801], ["C", 0.6667, 0.8333, 0.1801], ["C", 0.5, 1.0, 0.1801], ["C", 0.6667, 0.3333, 0.1801], ["C", 0.8333, 0.6667, 0.1801], ["C", 0.8333, 0.1667, 0.1801], ["Si", 1.0, 0.5, 0.2219], ["Si", 0.1667, 0.8333, 0.2219], ["Si", 0.0, 0.0, 0.2219], ["Si", 0.1667, 0.3333, 0.2219], ["Si", 0.3333, 0.6667, 0.2219], ["Si", 0.3333, 0.1667, 0.2219], ["Si", 0.5, 0.5, 0.2219], ["Si", 0.6667, 0.8333, 0.2219], ["Si", 0.5, 1.0, 0.2219], ["Si", 0.6667, 0.3333, 0.2219], ["Si", 0.8333, 0.6667, 0.2219], ["Si", 0.8333, 0.1667, 0.2219], ["C", 0.1667, 0.6667, 0.2358], ["C", 0.3333, 0.0, 0.2358], ["C", 0.1667, 0.1667, 0.2358], ["C", 0.3333, 0.5, 0.2358], ["C", 0.5, 0.8333, 0.2358], ["C", 0.5, 0.3333, 0.2358], ["C", 0.6667, 0.6667, 0.2358], ["C", 0.8333, 0.0, 0.2358], ["C", 0.6667, 0.1667, 0.2358], ["C", 0.8333, 0.5, 0.2358], ["C", 0.0, 0.8333, 0.2358], ["C", 0.0, 0.3333, 0.2358], ["H", 0.1667, 0.6667, 0.2593], ["H", 0.3333, 0.0, 0.2593], ["H", 0.1667, 0.1667, 0.2593], ["H", 0.3333, 0.5, 0.2593], ["H", 0.5, 0.8333, 0.2593], ["H", 0.5, 0.3333, 0.2593], ["H", 0.6667, 0.6667, 0.2593], ["H", 0.8333, 0.0, 0.2593], ["H", 0.6667, 0.1667, 0.2593], ["H", 0.8333, 0.5, 0.2593], ["H", 0.0, 0.8333, 0.2593], ["H", 0.0, 0.3333, 0.2593], ["N", 0.185, 0.872, 0.6403], ["Ge", 0.5811, 0.4328, 0.7797], ["N", 0.7837, 0.8283, 0.8951], ["O", 0.5013, 0.3766, 0.7448], ["O", 0.1541, 0.6958, 0.8042], ["O", 0.043, 0.0848, 0.7955], ["O", 0.9916, 0.1836, 0.9095], ["O", 0.1133, 0.81, 0.7503], ["N", 0.8116, 0.1672, 0.7959], ["O", 0.9584, 0.3809, 0.8656], ["O", 0.4872, 0.849, 0.7349], ["N", 0.2978, 0.9385, 0.9046], ["N", 0.7711, 0.9968, 0.7393], ["Ge", 0.3252, 0.5205, 0.8926], ["O", 0.9064, 0.4654, 0.8124], ["Ge", 0.6864, 0.6524, 0.8776], ["O", 0.9867, 0.5032, 0.7485], ["O", 0.0158, 0.1849, 0.6907], ["Ge", 0.1085, 0.8865, 0.7151], ["O", 0.8212, 0.9182, 0.6861], ["N", 0.1823, 0.3628, 0.9621], ["Ge", 0.1775, 0.7316, 0.8977], ["O", 0.0401, 0.9262, 0.9236], ["O", 0.699, 0.3371, 0.64], ["Ge", 0.9065, 0.0714, 0.6628], ["Ge", 0.6413, 0.8724, 0.8871], ["Ge", 0.6727, 0.1658, 0.6582], ["O", 0.5114, 0.6583, 0.8885], ["O", 0.8618, 0.6886, 0.6402], ["N", 0.2176, 0.4188, 0.8619], ["O", 0.1364, 0.9972, 0.6815], ["Ge", 0.105, 0.9706, 0.7728], ["Ge", 0.9684, 0.1079, 0.7268], ["O", 0.9921, 0.7311, 0.6918], ["Ge", 0.5698, 0.3184, 0.716], ["O", 0.4688, 0.4846, 0.7978], ["O", 0.2938, 0.0775, 0.7785], ["Ge", 0.1192, 0.463, 0.7345], ["O", 0.372, 0.6183, 0.8276], ["Ge", 0.0181, 0.8357, 0.6578], ["N", 0.3251, 0.1725, 0.9585], ["Ge", 0.0078, 0.2412, 0.7864], ["O", 0.8177, 0.1605, 0.9622], ["Ge", 0.637, 0.3082, 0.8803], ["O", 0.5529, 0.7016, 0.6958], ["O", 0.5953, 0.9882, 0.6891], ["Hf", 0.1042, 0.5218, 0.8361], ["Ge", 0.3342, 0.3453, 0.9478], ["N", 0.1365, 0.392, 0.8062], ["Ge", 0.4004, 0.3442, 0.6645], ["O", 0.2899, 0.2471, 0.8289], ["Ge", 0.1827, 0.5286, 0.9494], ["O", 0.3353, 0.6746, 0.9663], ["O", 0.8365, 0.6696, 0.9633], ["Ge", 0.6695, 0.1733, 0.9452], ["O", 0.7805, 0.2687, 0.6876], ["O", 0.696, 0.496, 0.8831], ["O", 0.6931, 0.2513, 0.9106], ["O", 0.6667, 0.6709, 0.8393], ["Ge", 0.9898, 0.7531, 0.9416], ["O", 0.0215, 0.514, 0.9642], ["O", 0.9984, 0.6556, 0.912], ["O", 0.9825, 0.9889, 0.6381], ["Ge", 0.5113, 0.6635, 0.6582], ["Ge", 0.4237, 0.7142, 0.7647], ["N", 0.0459, 0.2725, 0.7477], ["Ge", 0.1989, 0.4756, 0.6664], ["O", 0.5108, 0.9963, 0.7815], ["O", 0.7087, 0.8592, 0.9627], ["N", 0.8091, 0.1322, 0.6399], ["O", 0.999, 0.5035, 0.6409], ["O", 0.3087, 0.9334, 0.7013], ["Ge", 0.7538, 0.2895, 0.8144], ["N", 0.5909, 0.8037, 0.787], ["O", 0.6836, 0.2358, 0.8503], ["Ge", 0.5595, 0.7435, 0.8258], ["O", 0.7609, 0.5716, 0.7764], ["Ge", 0.6659, 0.8826, 0.7076], ["O", 0.3141, 0.1826, 0.6381], ["N", 0.2238, 0.5933, 0.9117], ["N", 0.1368, 0.9696, 0.8533], ["O", 0.7272, 0.4708, 0.7042], ["Ge", 0.4802, 0.9935, 0.7174], ["Ge", 0.3084, 0.4208, 0.8206], ["Hf", 0.8691, 0.993, 0.9321], ["O", 0.6794, 0.9993, 0.914], ["N", 0.5912, 0.2838, 0.7986], ["Ge", 0.3272, 0.0374, 0.6632], ["O", 0.1441, 0.3306, 0.6391], ["Ge", 0.1114, 0.1032, 0.8337], ["O", 0.9795, 0.1305, 0.8499], ["Hf", 0.9679, 0.6257, 0.7774], ["O", 0.0275, 0.8361, 0.8017], ["N", 0.294, 0.5538, 0.752], ["Hf", 0.8957, 0.4813, 0.681], ["Ge", 0.1608, 0.832, 0.8301], ["O", 0.0003, 0.0376, 0.9669], ["O", 0.6772, 0.3238, 0.9645], ["N", 0.0501, 0.9964, 0.7367], ["Ge", 0.3192, 0.042, 0.8701], ["O", 0.5648, 0.1626, 0.7334], ["N", 0.3355, 0.6433, 0.6454], ["Ge", 0.2329, 0.0006, 0.9377], ["O", 0.6504, 0.8155, 0.6391], ["O", 0.3491, 0.387, 0.9108], ["Ge", 0.4438, 0.0993, 0.798], ["O", 0.5146, 0.0263, 0.9623], ["O", 0.5953, 0.8898, 0.8506], ["Ge", 0.6829, 0.0038, 0.7751], ["O", 0.3695, 0.9925, 0.8321], ["N", 0.1706, 0.7181, 0.8589], ["O", 0.4926, 0.488, 0.9642], ["N", 0.4428, 0.2275, 0.6856], ["N", 0.4898, 0.0467, 0.6425], ["O", 0.4452, 0.2202, 0.8786], ["N", 0.0915, 0.4908, 0.6954], ["Ge", 0.0317, 0.2726, 0.876], ["N", 0.5153, 0.5032, 0.6419], ["O", 0.3151, 0.4216, 0.685], ["N", 0.1633, 0.841, 0.9619]]}, "structure_after_r2scan": {"lattice_angstrom": [[9.228, 5.328, 0.0], [-9.228, 5.328, 0.0], [0.0, 0.0, 45.394]], "sites_fractional": [["Si", 0.9953, 0.4985, 0.6057], ["Si", 0.171, 0.8367, 0.6032], ["Si", 0.9965, 0.997, 0.6011], ["Si", 0.1604, 0.3323, 0.6031], ["Si", 0.3303, 0.6594, 0.6068], ["Si", 0.3288, 0.1675, 0.6016], ["Si", 0.5021, 0.4959, 0.6034], ["Si", 0.6615, 0.8289, 0.6031], ["Si", 0.4947, 0.0033, 0.6051], ["Si", 0.6703, 0.3322, 0.6038], ["Si", 0.8353, 0.6691, 0.6036], ["Si", 0.8292, 0.159, 0.6025], ["C", 0.1659, 0.664, 0.5918], ["C", 0.3325, 0.0023, 0.589], ["C", 0.162, 0.1664, 0.5892], ["C", 0.3326, 0.4968, 0.5903], ["C", 0.4944, 0.8322, 0.5918], ["C", 0.5008, 0.3303, 0.59], ["C", 0.6663, 0.6649, 0.5897], ["C", 0.8298, 0.9943, 0.5888], ["C", 0.6648, 0.1638, 0.5897], ["C", 0.8325, 0.5013, 0.5903], ["C", 0.0013, 0.833, 0.5891], ["C", 0.9947, 0.332, 0.59], ["Si", 0.1668, 0.6656, 0.5492], ["Si", 0.3336, 0.0003, 0.5479], ["Si", 0.1657, 0.1668, 0.5477], ["Si", 0.3332, 0.4998, 0.5486], ["Si", 0.4981, 0.8329, 0.5492], ["Si", 0.5005, 0.333, 0.5482], ["Si", 0.6667, 0.6662, 0.5482], ["Si", 0.8324, 0.9987, 0.5476], ["Si", 0.6661, 0.1659, 0.5483], ["Si", 0.8334, 0.5002, 0.5486], ["Si", 0.0001, 0.8329, 0.5479], ["Si", 0.9988, 0.3336, 0.5484], ["C", 0.1667, 0.5, 0.5345], ["C", 0.3333, 0.8333, 0.5345], ["C", 0.1667, 1.0, 0.5345], ["C", 0.3333, 0.3333, 0.5345], ["C", 0.5, 0.6667, 0.5345], ["C", 0.5, 0.1667, 0.5345], ["C", 0.6667, 0.5, 0.5345], ["C", 0.8333, 0.8333, 0.5345], ["C", 0.6667, 1.0, 0.5345], ["C", 0.8333, 0.3333, 0.5345], ["C", 0.0, 0.6667, 0.5345], ["C", 0.0, 0.1667, 0.5345], ["Si", 0.1667, 0.5, 0.4928], ["Si", 0.3333, 0.8333, 0.4928], ["Si", 0.1667, 1.0, 0.4928], ["Si", 0.3333, 0.3333, 0.4928], ["Si", 0.5, 0.6667, 0.4928], ["Si", 0.5, 0.1667, 0.4928], ["Si", 0.6667, 0.5, 0.4928], ["Si", 0.8333, 0.8333, 0.4928], ["Si", 0.6667, 1.0, 0.4928], ["Si", 0.8333, 0.3333, 0.4928], ["Si", 0.0, 0.6667, 0.4928], ["Si", 0.0, 0.1667, 0.4928], ["C", 0.1667, 0.6667, 0.4789], ["C", 0.3333, 0.0, 0.4789], ["C", 0.1667, 0.1667, 0.4789], ["C", 0.3333, 0.5, 0.4789], ["C", 0.5, 0.8333, 0.4789], ["C", 0.5, 0.3333, 0.4789], ["C", 0.6667, 0.6667, 0.4789], ["C", 0.8333, 0.0, 0.4789], ["C", 0.6667, 0.1667, 0.4789], ["C", 0.8333, 0.5, 0.4789], ["C", 0.0, 0.8333, 0.4789], ["C", 0.0, 0.3333, 0.4789], ["Si", 0.1667, 0.6667, 0.4373], ["Si", 0.3333, 0.0, 0.4373], ["Si", 0.1667, 0.1667, 0.4373], ["Si", 0.3333, 0.5, 0.4373], ["Si", 0.5, 0.8333, 0.4373], ["Si", 0.5, 0.3333, 0.4373], ["Si", 0.6667, 0.6667, 0.4373], ["Si", 0.8333, 0.0, 0.4373], ["Si", 0.6667, 0.1667, 0.4373], ["Si", 0.8333, 0.5, 0.4373], ["Si", 0.0, 0.8333, 0.4373], ["Si", 0.0, 0.3333, 0.4373], ["C", 1.0, 0.5, 0.4235], ["C", 0.1667, 0.8333, 0.4235], ["C", 0.0, 0.0, 0.4235], ["C", 0.1667, 0.3333, 0.4235], ["C", 0.3333, 0.6667, 0.4235], ["C", 0.3333, 0.1667, 0.4235], ["C", 0.5, 0.5, 0.4235], ["C", 0.6667, 0.8333, 0.4235], ["C", 0.5, 1.0, 0.4235], ["C", 0.6667, 0.3333, 0.4235], ["C", 0.8333, 0.6667, 0.4235], ["C", 0.8333, 0.1667, 0.4235], ["Si", 1.0, 0.5, 0.3818], ["Si", 0.1667, 0.8333, 0.3818], ["Si", 0.0, 0.0, 0.3818], ["Si", 0.1667, 0.3333, 0.3818], ["Si", 0.3333, 0.6667, 0.3818], ["Si", 0.3333, 0.1667, 0.3818], ["Si", 0.5, 0.5, 0.3818], ["Si", 0.6667, 0.8333, 0.3818], ["Si", 0.5, 1.0, 0.3818], ["Si", 0.6667, 0.3333, 0.3818], ["Si", 0.8333, 0.6667, 0.3818], ["Si", 0.8333, 0.1667, 0.3818], ["C", 0.1667, 0.6667, 0.3679], ["C", 0.3333, 0.0, 0.3679], ["C", 0.1667, 0.1667, 0.3679], ["C", 0.3333, 0.5, 0.3679], ["C", 0.5, 0.8333, 0.3679], ["C", 0.5, 0.3333, 0.3679], ["C", 0.6667, 0.6667, 0.3679], ["C", 0.8333, 0.0, 0.3679], ["C", 0.6667, 0.1667, 0.3679], ["C", 0.8333, 0.5, 0.3679], ["C", 0.0, 0.8333, 0.3679], ["C", 0.0, 0.3333, 0.3679], ["H", 0.1667, 0.6667, 0.3444], ["H", 0.3333, 0.0, 0.3444], ["H", 0.1667, 0.1667, 0.3444], ["H", 0.3333, 0.5, 0.3444], ["H", 0.5, 0.8333, 0.3444], ["H", 0.5, 0.3333, 0.3444], ["H", 0.6667, 0.6667, 0.3444], ["H", 0.8333, 0.0, 0.3444], ["H", 0.6667, 0.1667, 0.3444], ["H", 0.8333, 0.5, 0.3444], ["H", 0.0, 0.8333, 0.3444], ["H", 0.0, 0.3333, 0.3444], ["Si", 0.0035, 0.5018, 0.0008], ["Si", 0.1673, 0.833, 0.0005], ["Si", 0.9998, 0.0064, 0.001], ["Si", 0.1685, 0.3366, 0.0007], ["Si", 0.3379, 0.6704, 0.002], ["Si", 0.3325, 0.1634, 0.999], ["Si", 0.5, 0.4991, 0.0003], ["Si", 0.6751, 0.8372, 0.9976], ["Si", 0.5036, 0.0028, 0.9993], ["Si", 0.6687, 0.3341, 0.0005], ["Si", 0.8346, 0.6683, 0.9999], ["Si", 0.8321, 0.1654, 0.9999], ["C", 0.1682, 0.6682, 0.0149], ["C", 0.335, 0.9997, 0.0129], ["C", 0.1706, 0.17, 0.0138], ["C", 0.3357, 0.502, 0.015], ["C", 0.5063, 0.8376, 0.0126], ["C", 0.4999, 0.3313, 0.0134], ["C", 0.6674, 0.6668, 0.0127], ["C", 0.8333, 0.0023, 0.0147], ["C", 0.668, 0.1676, 0.0143], ["C", 0.8357, 0.502, 0.0134], ["C", 0.0005, 0.836, 0.0136], ["C", 0.9995, 0.3327, 0.0135], ["Si", 0.1666, 0.6669, 0.0559], ["Si", 0.3337, 0.0002, 0.0551], ["Si", 0.1678, 0.1677, 0.0554], ["Si", 0.3338, 0.5001, 0.0558], ["Si", 0.502, 0.8346, 0.0549], ["Si", 0.4993, 0.3323, 0.0552], ["Si", 0.6666, 0.6669, 0.0549], ["Si", 0.8327, 0.0003, 0.0555], ["Si", 0.6668, 0.1663, 0.0555], ["Si", 0.8338, 0.5004, 0.0553], ["Si", 0.9996, 0.8336, 0.0553], ["Si", 0.9996, 0.3327, 0.0554], ["C", 0.1667, 0.5, 0.0692], ["C", 0.3333, 0.8333, 0.0692], ["C", 0.1667, 1.0, 0.0692], ["C", 0.3333, 0.3333, 0.0692], ["C", 0.5, 0.6667, 0.0692], ["C", 0.5, 0.1667, 0.0692], ["C", 0.6667, 0.5, 0.0692], ["C", 0.8333, 0.8333, 0.0692], ["C", 0.6667, 1.0, 0.0692], ["C", 0.8333, 0.3333, 0.0692], ["C", 0.0, 0.6667, 0.0692], ["C", 0.0, 0.1667, 0.0692], ["Si", 0.1667, 0.5, 0.1109], ["Si", 0.3333, 0.8333, 0.1109], ["Si", 0.1667, 1.0, 0.1109], ["Si", 0.3333, 0.3333, 0.1109], ["Si", 0.5, 0.6667, 0.1109], ["Si", 0.5, 0.1667, 0.1109], ["Si", 0.6667, 0.5, 0.1109], ["Si", 0.8333, 0.8333, 0.1109], ["Si", 0.6667, 1.0, 0.1109], ["Si", 0.8333, 0.3333, 0.1109], ["Si", 0.0, 0.6667, 0.1109], ["Si", 0.0, 0.1667, 0.1109], ["C", 0.1667, 0.6667, 0.1248], ["C", 0.3333, 0.0, 0.1248], ["C", 0.1667, 0.1667, 0.1248], ["C", 0.3333, 0.5, 0.1248], ["C", 0.5, 0.8333, 0.1248], ["C", 0.5, 0.3333, 0.1248], ["C", 0.6667, 0.6667, 0.1248], ["C", 0.8333, 0.0, 0.1248], ["C", 0.6667, 0.1667, 0.1248], ["C", 0.8333, 0.5, 0.1248], ["C", 0.0, 0.8333, 0.1248], ["C", 0.0, 0.3333, 0.1248], ["Si", 0.1667, 0.6667, 0.1664], ["Si", 0.3333, 0.0, 0.1664], ["Si", 0.1667, 0.1667, 0.1664], ["Si", 0.3333, 0.5, 0.1664], ["Si", 0.5, 0.8333, 0.1664], ["Si", 0.5, 0.3333, 0.1664], ["Si", 0.6667, 0.6667, 0.1664], ["Si", 0.8333, 0.0, 0.1664], ["Si", 0.6667, 0.1667, 0.1664], ["Si", 0.8333, 0.5, 0.1664], ["Si", 0.0, 0.8333, 0.1664], ["Si", 0.0, 0.3333, 0.1664], ["C", 1.0, 0.5, 0.1801], ["C", 0.1667, 0.8333, 0.1801], ["C", 0.0, 0.0, 0.1801], ["C", 0.1667, 0.3333, 0.1801], ["C", 0.3333, 0.6667, 0.1801], ["C", 0.3333, 0.1667, 0.1801], ["C", 0.5, 0.5, 0.1801], ["C", 0.6667, 0.8333, 0.1801], ["C", 0.5, 1.0, 0.1801], ["C", 0.6667, 0.3333, 0.1801], ["C", 0.8333, 0.6667, 0.1801], ["C", 0.8333, 0.1667, 0.1801], ["Si", 1.0, 0.5, 0.2219], ["Si", 0.1667, 0.8333, 0.2219], ["Si", 0.0, 0.0, 0.2219], ["Si", 0.1667, 0.3333, 0.2219], ["Si", 0.3333, 0.6667, 0.2219], ["Si", 0.3333, 0.1667, 0.2219], ["Si", 0.5, 0.5, 0.2219], ["Si", 0.6667, 0.8333, 0.2219], ["Si", 0.5, 1.0, 0.2219], ["Si", 0.6667, 0.3333, 0.2219], ["Si", 0.8333, 0.6667, 0.2219], ["Si", 0.8333, 0.1667, 0.2219], ["C", 0.1667, 0.6667, 0.2358], ["C", 0.3333, 0.0, 0.2358], ["C", 0.1667, 0.1667, 0.2358], ["C", 0.3333, 0.5, 0.2358], ["C", 0.5, 0.8333, 0.2358], ["C", 0.5, 0.3333, 0.2358], ["C", 0.6667, 0.6667, 0.2358], ["C", 0.8333, 0.0, 0.2358], ["C", 0.6667, 0.1667, 0.2358], ["C", 0.8333, 0.5, 0.2358], ["C", 0.0, 0.8333, 0.2358], ["C", 0.0, 0.3333, 0.2358], ["H", 0.1667, 0.6667, 0.2593], ["H", 0.3333, 0.0, 0.2593], ["H", 0.1667, 0.1667, 0.2593], ["H", 0.3333, 0.5, 0.2593], ["H", 0.5, 0.8333, 0.2593], ["H", 0.5, 0.3333, 0.2593], ["H", 0.6667, 0.6667, 0.2593], ["H", 0.8333, 0.0, 0.2593], ["H", 0.6667, 0.1667, 0.2593], ["H", 0.8333, 0.5, 0.2593], ["H", 0.0, 0.8333, 0.2593], ["H", 0.0, 0.3333, 0.2593], ["N", 0.1824, 0.8655, 0.6404], ["Ge", 0.5737, 0.4024, 0.7808], ["N", 0.7838, 0.7944, 0.8941], ["O", 0.494, 0.3497, 0.746], ["O", 0.1448, 0.6658, 0.8042], ["O", 0.0308, 0.0524, 0.7958], ["O", 0.9911, 0.1626, 0.9102], ["O", 0.1027, 0.7846, 0.75], ["N", 0.8028, 0.1357, 0.7961], ["O", 0.9537, 0.3563, 0.8661], ["O", 0.4722, 0.8194, 0.7339], ["N", 0.2939, 0.9201, 0.9045], ["N", 0.7627, 0.9704, 0.7397], ["Ge", 0.3229, 0.4996, 0.8924], ["O", 0.8999, 0.433, 0.8119], ["Ge", 0.686, 0.622, 0.8762], ["O", 0.9792, 0.4792, 0.747], ["O", 0.0098, 0.1701, 0.6912], ["Ge", 0.1058, 0.8693, 0.715], ["O", 0.8202, 0.9081, 0.6863], ["N", 0.1807, 0.3543, 0.9622], ["Ge", 0.1773, 0.7134, 0.8978], ["O", 0.0412, 0.9126, 0.9237], ["O", 0.692, 0.3289, 0.6396], ["Ge", 0.9011, 0.0616, 0.6625], ["Ge", 0.6469, 0.8444, 0.8846], ["Ge", 0.6701, 0.1621, 0.6575], ["O", 0.5089, 0.6312, 0.8862], ["O", 0.8577, 0.6875, 0.6399], ["N", 0.2128, 0.3923, 0.8623], ["O", 0.1322, 0.9844, 0.6821], ["Ge", 0.0952, 0.9408, 0.7728], ["Ge", 0.9599, 0.0824, 0.7263], ["O", 0.9886, 0.7163, 0.6912], ["Ge", 0.5674, 0.2981, 0.7168], ["O", 0.4622, 0.4533, 0.7995], ["O", 0.2845, 0.0469, 0.7787], ["Ge", 0.1139, 0.4363, 0.7347], ["O", 0.365, 0.5887, 0.8274], ["Ge", 0.0152, 0.8272, 0.6577], ["N", 0.3234, 0.1624, 0.9589], ["Ge", 0.9993, 0.2112, 0.7867], ["O", 0.8142, 0.159, 0.9627], ["Ge", 0.6322, 0.278, 0.8795], ["O", 0.5539, 0.683, 0.6953], ["O", 0.5898, 0.9679, 0.6895], ["Hf", 0.0976, 0.4944, 0.8363], ["Ge", 0.331, 0.3334, 0.9483], ["N", 0.1252, 0.3561, 0.8078], ["Ge", 0.4061, 0.3353, 0.6643], ["O", 0.2787, 0.215, 0.8293], ["Ge", 0.1821, 0.519, 0.9496], ["O", 0.3323, 0.6679, 0.9662], ["O", 0.838, 0.6664, 0.9632], ["Ge", 0.6678, 0.1746, 0.9473], ["O", 0.7755, 0.2558, 0.6878], ["O", 0.6962, 0.4657, 0.8809], ["O", 0.6825, 0.2231, 0.9109], ["O", 0.6641, 0.6391, 0.8379], ["Ge", 0.9928, 0.7401, 0.9419], ["O", 0.0222, 0.5084, 0.9644], ["O", 0.9997, 0.6393, 0.9127], ["O", 0.9829, 0.9858, 0.6382], ["Ge", 0.5134, 0.6558, 0.6575], ["Ge", 0.4148, 0.6881, 0.7638], ["N", 0.0351, 0.2455, 0.7479], ["Ge", 0.2036, 0.4652, 0.6666], ["O", 0.5017, 0.9662, 0.7807], ["O", 0.7061, 0.8513, 0.9627], ["N", 0.805, 0.1247, 0.6398], ["O", 0.9916, 0.4984, 0.6419], ["O", 0.3027, 0.9183, 0.7018], ["Ge", 0.7463, 0.2573, 0.8145], ["N", 0.5815, 0.7727, 0.7859], ["O", 0.68, 0.2017, 0.8506], ["Ge", 0.5536, 0.7083, 0.8244], ["O", 0.7537, 0.5405, 0.7773], ["Ge", 0.6608, 0.8636, 0.7074], ["O", 0.3149, 0.1763, 0.6383], ["N", 0.2253, 0.5769, 0.9117], ["N", 0.1307, 0.9411, 0.8529], ["O", 0.7262, 0.4545, 0.7065], ["Ge", 0.4736, 0.9707, 0.7174], ["Ge", 0.2994, 0.3899, 0.8217], ["Hf", 0.8655, 0.969, 0.9315], ["O", 0.6824, 0.9711, 0.9108], ["N", 0.5834, 0.2524, 0.7993], ["Ge", 0.325, 0.0269, 0.6631], ["O", 0.1419, 0.3241, 0.6391], ["Ge", 0.0997, 0.0721, 0.834], ["O", 0.9707, 0.1006, 0.8512], ["Hf", 0.9602, 0.5964, 0.7772], ["O", 0.0186, 0.8059, 0.8017], ["N", 0.2801, 0.5212, 0.7552], ["Hf", 0.8996, 0.4708, 0.6832], ["Ge", 0.1531, 0.8031, 0.83], ["O", 0.9972, 0.0294, 0.9662], ["O", 0.6749, 0.3261, 0.9645], ["N", 0.0433, 0.9734, 0.737], ["Ge", 0.3141, 0.0174, 0.8694], ["O", 0.5595, 0.1399, 0.7336], ["N", 0.3363, 0.6345, 0.6457], ["Ge", 0.2353, 0.9895, 0.9379], ["O", 0.6501, 0.8106, 0.639], ["O", 0.3479, 0.368, 0.911], ["Ge", 0.435, 0.0685, 0.7978], ["O", 0.5125, 0.0234, 0.9627], ["O", 0.5976, 0.8594, 0.8482], ["Ge", 0.6745, 0.9733, 0.7753], ["O", 0.363, 0.9622, 0.8319], ["N", 0.1654, 0.6918, 0.859], ["O", 0.488, 0.4795, 0.9644], ["N", 0.4446, 0.2153, 0.6854], ["N", 0.4875, 0.0369, 0.6428], ["O", 0.4414, 0.1966, 0.8772], ["N", 0.0939, 0.4748, 0.6958], ["Ge", 0.026, 0.247, 0.8764], ["N", 0.5166, 0.4959, 0.6416], ["O", 0.3151, 0.4056, 0.685], ["N", 0.165, 0.8323, 0.9623]]}, "definitions": "The barrier for holes is the channel's valence edge less the insulator's, and that for electrons is the insulator's conduction edge less the channel's. By our own rule, the glass's valence edge passes over one filled level for every 20 anions, which in oxides usually puts it 0.2 to 0.7 eV under the highest, and with nitrogen can put it further. Its conduction edge passes over up to as many empty levels that are spread over fewer than ten atoms.", "notes_on_the_results": {"known_limit": "Against 12 measured cases on GaN and SiC, ten of this method's conduction edges were within about 0.8 eV, as often high as low. MgO's was about 3 eV too low, and that of an oxide of Al and Ti 1.5 eV too high. So a change in the barrier for electrons between insulators was no better than predicting none. "}, "run_times": ["r²SCAN and HSE06 on the channel's crystal (8 atoms): 8 s on 16 vCPUs (Intel Xeon).", "melt, quench and vibrations of the glass with PET-MAD, 6 runs (115 atoms): 2,182 to 2,386 s each on 4 vCPUs (AMD EPYC).", "r²SCAN relaxation of the glass in the DFT code, 6 runs (115 atoms): 84 to 651 s each on 16 vCPUs (AMD EPYC, Intel Xeon).", "levels of the glass in the DFT code, once with HSE06 and twice with dielectric-dependent PBE0, 6 runs (115 atoms): 529 to 920 s each on 16 vCPUs (AMD EPYC, Intel Xeon).", "melt and quench of the insulator on the channel with PET-MAD, 10 runs (288 atoms): 850 to 1,805 s each on 16 vCPUs (AMD EPYC, Intel Xeon).", "r²SCAN relaxation of the stack in the DFT code, 10 runs (384 atoms): 177 to 505 s each on 16 vCPUs (AMD EPYC)."]}